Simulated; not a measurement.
{"formula": "Nb3VMn4", "space_group": "P4/mmm", "property": "Bader charges", "method": {"name": "r²SCAN, with Bader's analysis of the density", "program": "our DFT code", "known_error": "In our tests on over 100 crystals, our DFT code's and VASP's mean charges of an element differed by 0.01 e in the median, and by about 0.3 e at most, in perchlorates, where our DFT code's match a calculation with all the electrons."}, "notes": ["Sites are numbered by element in the order of the structure's list, and are given only where an element's atoms differ by 0.05 e or more.", "A Bader charge is not an oxidation state: in a salt it's usually smaller, and in an alloy it also counts how the atoms share the space.", "Our own script averages the atoms' charges, and gives any maximum of the density on a bond between two like atoms of a non-metal or metalloid to those atoms.", "Electrons between the atoms, as in an electride, count as an atom's unless the density has a maximum there.", "The remaining notes are on the crystal's structure and ground state.", "r²SCAN can give a metal moments that are too large, or that the real one lacks, and can choose the wrong order."], "structure": {"cell": {"a": 3.034, "c": 12.528}, "sites": [["Nb", "1a", 0, 0, 0], ["Nb", "2g", 0, 0, 0.2442], ["V", "1b", 0, 0, 0.5], ["Mn", "2h", 0.5, 0.5, 0.1227], ["Mn", "2h", 0.5, 0.5, 0.3829]], "relaxed_in": "r²SCAN", "starting_structure": "a calculated one from the Alexandria database"}, "values": {"mean_charges_e": {"Nb": 0.62, "V": 0.56, "Mn": -0.6}, "charges_of_unlike_sites_e": {"Nb1": 0.71, "Nb2": 0.57, "Mn1": -0.74, "Mn2": -0.47}, "mean_basin_volumes_Å3": {"Nb": 15.0, "V": 12.1, "Mn": 14.6}}, "ground_state": {"method": "r²SCAN", "program": "our DFT code", "energy_above_hull_meV_per_atom": 76, "magnetic_order": "ferrimagnetic"}, "run_times": {"this_property": ["Our DFT code, r²SCAN single point with Bader charges (8 atoms, 768 k-points, spin-polarised): 99 s on 4 vCPUs (AMD EPYC)."]}}